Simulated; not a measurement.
{"formula": "OsGa3", "space_group": "P4_2/mnm", "property": "point defect", "of": {"defect": "interstitial H"}, "method": {"name": "HSE06 supercell at one k-point, with the atoms held where r²SCAN left them after a search in PBEsol, and corrected for its size", "program": "VASP 6.6.1, with our DFT code for the band gap and the permittivities, and pydefect 0.10.1 for the correction", "known_error": "Hydrogen's levels were 0.09 eV from measured ones on average in eight semiconductors."}, "notes": ["Charges from +1 to −1 were calculated, in a supercell of 64 atoms whose images lie 11.4 Å apart. There, at one mean-value k-point, away from Γ, VASP relaxed ten defect structures with PBEsol, and then, with r²SCAN, the best at each charge that the defect held. A relaxation stops, often at its first step in the second functional, once it is predicted to gain under 4 meV more in the first or 8 meV in the second, and that gain is counted. One that runs out of steps may have up to 50 meV left. The size correction (after Kumagai and Oba) uses a static permittivity of 27 to 31 by axis.", "Only its likeliest places were calculated, so a lower one may have been missed. Only the nearest neighbours are listed, so longer bonds may be left out.", "The remaining notes are on the crystal's structure and ground state.", "In an intermetallic compound, boride, carbide or silicide of a transition metal, the gap in r²SCAN can be too wide as well as too narrow."], "values": {"host_band_gap_eV": 1.15, "stable_charges": [1, -1], "transition_levels": [{"charges": "+1/-1", "above_valence_band_eV": 0.94, "below_conduction_band_eV": 0.21}]}, "structure": {"cell": {"a": 6.483, "c": 6.788}, "sites": [["Os", "4f", 0.161, 0.161, 0], ["Ga", "4c", 0, 0.5, 0], ["Ga", "8j", 0.3456, 0.3456, 0.266]], "relaxed_in": "r²SCAN", "starting_structure": "a calculated one from the Materials Project"}, "ground_state": {"method": "r²SCAN", "program": "our DFT code", "energy_above_hull_meV_per_atom": 0, "magnetic_order": "none"}, "notes_on_the_results": {"notes": ["VASP then ran HSE06 on two of the defect's structures and on the perfect cell, with the atoms held. Those are the states that were stable in r²SCAN or might become so, and the hybrid hasn't tested any other charge. The valence-band top is the perfect cell's highest level, moved by r²SCAN's step from its k-point to the true top, and the gap of 1.1 eV is HSE06's by our DFT code. These values leave out spin–orbit coupling, which hardly changes the ground state's gap.", "As the Fermi level rises through the gap, the defect's charge goes from +1 to −1. (+1/−1) lies 0.94 eV above the valence-band top and 0.21 eV below the conduction-band bottom. It takes more than one electron at once (negative U), and there the charge 0 lies 0.20 eV higher by a hydrogen-like estimate.", "Counting from the valence-band top, the study from r²SCAN's energies, in the same gap, has (+1/−1) at 0.86 eV.", "At a charge of +1, it has 1 Os at 1.66 Å. At a charge of −1, it has 4 Ga at 1.95 to 2.33 Å."]}, "run_times": {"this_property": ["Our DFT code, r²SCAN single point (16 atoms, 36 k-points): 8 s on 4 vCPUs (AMD EPYC).", "Our DFT code, HSE06 single point with band energies (16 atoms, 54 k-points, bands at 4 k-points): 3.7 min on 16 vCPUs (Intel Xeon).", "Our DFT code, r²SCAN single point with band energies (16 atoms, 5×5×5 k-mesh, bands at 4 k-points): 21 s on 4 vCPUs (Intel Xeon).", "Our DFT code, r²SCAN DFPT Γ-point phonons, permittivity and Born charges with their ground state (16 atoms, 5×5×5 k-mesh, further k-points of its own for the field's response): 2.9 min on 16 vCPUs (Intel Xeon).", "pydefect, finite-size charge corrections, 12 runs: 1 to 2 s each on 4 vCPUs (AMD EPYC), summing to 23 s.", "Its runs, timed or not, include those on the perfect crystal, and the semilocal search for the defect's structures."]}}